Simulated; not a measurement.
{"subject": "A step of wet etching: the Si–Cl bond of Si(SiH₃)₃–Cl, attacked in water by F⁻, with 4 further water molecules", "context": "The cluster is a free molecule that stands for one site of silicon after a halogen's etch, with no lattice to hold it. The etchant is met in ammonium fluoride and buffered HF. Clusters and etchants are crossed systematically, so this needn't be a workable etch, and one step's rate isn't a film's etch rate.", "cluster_smiles": "[SiH3][Si:1]([SiH3])([SiH3])[Cl:2]", "etchant_smiles": "[F-:3]", "numbered_atoms": "1 is the centre, 2 leaves it, and 3 or an atom like it attacks. Protons on N, O, S and halogens are free to move, so the names are of the starting forms.", "total_charge": -1, "method": {"search": "A learned potential (OrbMol-v2), with a correction for the solvent that we fitted to DFT, searched at random for the complexes, intermediates and saddles, with protons passing directly or by way of the other molecules. It kept only paths on which the named etchant breaks the named bond, though a water may bind the centre too, and which leave the cluster's other bonds whole. So an attack by another of the molecules, on another bond or on a capping group may be faster. Most of that search ran on a quicker network that we taught to copy the potential, which then refined the lowest. All structures are closed shells, so no path by way of radicals, or of the solid's own electrons and holes, was searched.", "structures_and_vibrations": "B3LYP-D4 in PySCF, in a C-PCM continuum of water with SMD's radii (but at least 2 Å for metals), then converged the lowest candidates, followed each saddle downhill to both its ends by relaxations in short steps, and gave the vibrations, by differences of its forces. Its basis is def2-SVP on H to F, and def2-TZVP on heavier atoms without the main groups' f functions, with diffuse functions on N, chalcogens and halogens. Every structure, vibration and energy here is from DFT or beyond. ", "energies": "Final energies are single points by PySCF, in the def2-TZVPD basis with density fitting, in SMD's continuum of water at 25 °C, with SMD18's radii for Br and I and at least 2 Å for each metal. Elements past Kr have def2's scalar-relativistic core potentials, and there is no other relativity, no spin–orbit coupling and no counterpoise correction. The second continuum is C-PCM, with 1.2 times the van der Waals radii (1.32 Å for H, and at least 2.4 Å for metals) and no surface tensions. The values in a vacuum are on the same structures. There most ions with two or more negative charges don't bind their last electrons, which only the basis holds in. CCSD(T) is a composite estimate of its basis limit in a vacuum, with ωB97M-V's solvation energy added: Hartree–Fock in quadruple zeta, MP2's correlation extrapolated from triple and quadruple zeta (both by PySCF), and Psi4's DLPNO-CCSD(T) less its local MP2 in triple zeta, with its normal cut-offs, but for a tight one on pairs and looser ones on triples. The bases are jun-cc-pV(n+d)Z for H, B to F and Al to Cl, cc-pwCVnZ for the d block, and aug-cc-pwCVnZ less its highest diffuse shell for the heavier p block, with core potentials from Cu on. The d block's outer cores and the heavier p block's d shells are correlated, and other cores are frozen. On 14 small reactions of ours, the local approximation was 0.014 eV (0.6% of their mean size) from canonical CCSD(T) on average, and at most 0.04 eV (3%), and bound every complex a little too weakly.", "charges_and_bond_orders": "Charges, Wiberg's bond orders (both in intrinsic atomic orbitals) and frontier levels are ωB97M-V's in SMD. Atoms are numbered by their lines in that point's own structure, and angles are in degrees.", "free_energies": "A free energy adds to each method's energy the zero-point and thermal terms of a rigid rotor and harmonic oscillator, with Grimme's free-rotor entropy for soft modes, at 1 mol/L. Each state is the lowest arrangement that was found for it, with no symmetry number or entropy of conformers, so values are for one bond. Changes of conformer and of hydrogen bonds, the moves of protons away from an intermediate's centre or within the reactants' and products' complexes, and a metal's uptake of water are all taken to be fast.", "barriers_and_rates": "The barrier is the largest rise in free energy along the path, from the separate reactants, their complex, or any intermediate that is reached before that rise's top. B3LYP-D4, with estimated thermal terms, judges which minima off the path are so reached. But where such a minimum seemed deep enough to raise the barrier, and its way in lay within about 30 kJ/mol of that top, ωB97M-V at 25 °C settles it for all methods. Every method's barrier is along the path that is lowest by ωB97M-V, which needn't be its own lowest. Rates are Eyring's, with no tunnelling or recrossing. The continuum is that of pure water at 25 °C at every temperature, which is a rough stand-in for a hot or concentrated bath, and its own entropy is counted in the energy. Bringing molecules together costs a gas's entropy here, so a barrier from the separate reactants probably grows too fast with temperature, by roughly 15 kJ/mol in 100 K, and these rates give no reliable activation energy."}, "known_errors": "These calculations missed their check against measurements, in every method. On 31 measured rates of molecules in water, ωB97M-V's barriers are 13 kJ/mol (17%) off on average, which is over a hundredfold in rate. It orders 49 of 53 clearly different pairs of molecules' rates rightly, but its differences are about as far off as the measured ones are large. Against 19 etch rates of Si, Ge and their compounds, each taken as one site's barrier, it's 27 kJ/mol (30%) off, and orders only 16 of 21 clear pairs rightly, so it doesn't predict selectivities. Its 22 activation energies are 30 kJ/mol (51%) too low on average. No molecule tested an oxidation, fluoride's attack on Si, or any bond of Si or Ge but Si–O, and nothing tested HfO₂, ZrO₂, a low-k film or any III–V compound but AlN. In our own tests, three new searches in place of the one, with an earlier and less thorough way of following them up, moved 102 barriers by 4 kJ/mol (6%) on average, 13 of them by over 10, and by at most 26. Converging and vibrating the structures again in a triple-zeta basis on every atom moved 21 smaller cases' barriers by 1.2 kJ/mol (1.4%) on average, and by at most 4. The forces leave out the grid's response. Adding it, on a finer grid, moved 34 structures' free energies by 0.3 kJ/mol on average (0.4% of a typical barrier), and by at most 3.", "separate_reactants": {"about": "The zero of every level is the cluster alone at 1 mol/L, and the etchant together with its waters at 1 mol/L, each in the continuum. The etchant's waters are arranged as in a further search, for forms with fewer hydrogen bonds, whose softer vibrations lower the free energy. ", "cluster": {"centre": "Si2", "centre's_charge": 0.22, "centre's_neighbours": [{"atoms": "Si2–Cl5", "group": "Cl, which leaves", "length_ang": 2.128, "bond_order": 0.82, "charge": -0.38, "hydrogen_bonds_accepted": 0}, {"atoms": "Si2–Si1", "group": "SiH₃", "length_ang": 2.348, "bond_order": 0.97, "charge": 0.42, "angle_from_the_leaving_atom": 107}, {"atoms": "Si2–Si3", "group": "SiH₃", "length_ang": 2.348, "bond_order": 0.97, "charge": 0.41, "angle_from_the_leaving_atom": 106}, {"atoms": "Si2–Si4", "group": "SiH₃", "length_ang": 2.348, "bond_order": 0.97, "charge": 0.42, "angle_from_the_leaving_atom": 107}], "highest_filled_eV": -9.617, "lowest_empty_eV": 0.582}, "etchant_with_its_waters": {"molecules": "F⁻ + 4 H₂O", "highest_filled_eV": -11.175, "imaginary_modes_counted_as_real_per_cm": ["52i", "10i"]}}, "mechanism": "associative: the centre takes a new group, and the bond breaks afterwards", "lowest_path_found": [{"point": "the reactants' complex", "molecules": "Si₄H₉Cl + F⁻ + 4 H₂O", "free_energy_at_25_C_kJ_per_mol": {"ωB97M-V": 42.0, "PBE0-D3(BJ)": 47.0, "r²SCAN-D4": 43.6, "LC-ωPBE-D3(BJ)": 47.4, "ωB97M-V in C-PCM": 40.3}, "energy_without_thermal_terms_by_ωB97M-V_kJ_per_mol": -36.5, "centre": "Si2", "centre's_charge": 0.24, "centre's_neighbours": [{"atoms": "Si2–Cl5", "group": "Cl, which leaves", "length_ang": 2.179, "bond_order": 0.73, "charge": -0.44, "hydrogen_bonds_accepted": 0}, {"atoms": "Si2–Si1", "group": "SiH₃", "length_ang": 2.347, "bond_order": 0.97, "charge": 0.42, "angle_from_the_leaving_atom": 104}, {"atoms": "Si2–Si3", "group": "SiH₃", "length_ang": 2.345, "bond_order": 0.98, "charge": 0.42, "angle_from_the_leaving_atom": 99}, {"atoms": "Si2–Si4", "group": "SiH₃", "length_ang": 2.344, "bond_order": 0.97, "charge": 0.43, "angle_from_the_leaving_atom": 104}]}, {"point": "held point 1", "what": "No lower saddle was found for this part, in which Si2–F6 forms. In its place this is the structure relaxed with Si2–F6 held apart, from which DFT falls to the bonded side when it's let go.", "force_left_on_that_bond_eV_per_ang": 0.04, "free_energy_at_25_C_kJ_per_mol": {"ωB97M-V": 44.6, "PBE0-D3(BJ)": 48.7, "r²SCAN-D4": 43.5, "LC-ωPBE-D3(BJ)": 50.1, "ωB97M-V in C-PCM": 46.0}, "energy_without_thermal_terms_by_ωB97M-V_kJ_per_mol": -31.8, "centre": "Si2", "centre's_charge": 0.23, "centre's_neighbours": [{"atoms": "Si2–Cl5", "group": "Cl, which leaves", "length_ang": 2.142, "bond_order": 0.8, "charge": -0.39, "hydrogen_bonds_accepted": 0}, {"atoms": "Si2–Si1", "group": "SiH₃", "length_ang": 2.349, "bond_order": 0.97, "charge": 0.41, "angle_from_the_leaving_atom": 104}, {"atoms": "Si2–Si3", "group": "SiH₃", "length_ang": 2.343, "bond_order": 0.97, "charge": 0.43, "angle_from_the_leaving_atom": 105}, {"atoms": "Si2–Si4", "group": "SiH₃", "length_ang": 2.343, "bond_order": 0.97, "charge": 0.43, "angle_from_the_leaving_atom": 105}, {"atoms": "Si2–F6", "group": "F", "length_ang": 3.279, "bond_order": 0, "charge": -0.66, "hydrogen_bonds_accepted": 3, "angle_from_the_leaving_atom": 143}]}, {"point": "intermediate 1", "what": "an adduct", "molecules": "Si₄H₉ClF⁻ + 4 H₂O", "free_energy_at_25_C_kJ_per_mol": {"ωB97M-V": -10.6, "PBE0-D3(BJ)": -0.4, "r²SCAN-D4": -4.6, "LC-ωPBE-D3(BJ)": 3.7, "ωB97M-V in C-PCM": -24.1}, "energy_without_thermal_terms_by_ωB97M-V_kJ_per_mol": -95.1, "centre": "Si2", "centre's_charge": 0.47, "centre's_neighbours": [{"atoms": "Si2–Cl5", "group": "Cl, which leaves", "length_ang": 2.733, "bond_order": 0.24, "charge": -0.71, "hydrogen_bonds_accepted": 0}, {"atoms": "Si2–Si1", "group": "SiH₃", "length_ang": 2.339, "bond_order": 0.97, "charge": 0.4, "angle_from_the_leaving_atom": 79}, {"atoms": "Si2–Si3", "group": "SiH₃", "length_ang": 2.34, "bond_order": 0.97, "charge": 0.38, "angle_from_the_leaving_atom": 79}, {"atoms": "Si2–Si4", "group": "SiH₃", "length_ang": 2.339, "bond_order": 0.97, "charge": 0.39, "angle_from_the_leaving_atom": 79}, {"atoms": "Si2–F6", "group": "F", "length_ang": 1.722, "bond_order": 0.47, "charge": -0.62, "hydrogen_bonds_accepted": 1, "angle_from_the_leaving_atom": 179}]}, {"point": "held point 2", "what": "No clearly lower saddle was found for this part, in which Si2–Cl5 breaks. So B3LYP-D4 held that bond at a series of lengths, and relaxed each structure from its neighbour, starting from an arrangement that the learned potential had searched for. All of that scan lies under a minimum with the bond whole, in another arrangement, so this is that minimum, with the bond held. Any barrier between the two arrangements isn't counted.", "scan's_lengths_ang": [2.74, 2.83], "scan's_B3LYP-D4_energies_above_a_minimum_with_the_bond_whole_kJ_per_mol": [-0.5, -2.4], "free_energy_at_25_C_kJ_per_mol": {"ωB97M-V": -10.0, "PBE0-D3(BJ)": 0.1, "r²SCAN-D4": -4.0, "LC-ωPBE-D3(BJ)": 4.2, "ωB97M-V in C-PCM": -23.5}, "energy_without_thermal_terms_by_ωB97M-V_kJ_per_mol": -95.1, "centre": "Si2", "centre's_charge": 0.47, "centre's_neighbours": [{"atoms": "Si2–Cl5", "group": "Cl, which leaves", "length_ang": 2.733, "bond_order": 0.24, "charge": -0.71, "hydrogen_bonds_accepted": 0}, {"atoms": "Si2–Si1", "group": "SiH₃", "length_ang": 2.339, "bond_order": 0.97, "charge": 0.4, "angle_from_the_leaving_atom": 79}, {"atoms": "Si2–Si3", "group": "SiH₃", "length_ang": 2.34, "bond_order": 0.97, "charge": 0.38, "angle_from_the_leaving_atom": 79}, {"atoms": "Si2–Si4", "group": "SiH₃", "length_ang": 2.339, "bond_order": 0.97, "charge": 0.39, "angle_from_the_leaving_atom": 79}, {"atoms": "Si2–F6", "group": "F", "length_ang": 1.722, "bond_order": 0.47, "charge": -0.62, "hydrogen_bonds_accepted": 1, "angle_from_the_leaving_atom": 179}]}, {"point": "the products' complex", "molecules": "Si₄H₉F + Cl⁻ + 4 H₂O", "free_energy_at_25_C_kJ_per_mol": {"ωB97M-V": -19.5, "PBE0-D3(BJ)": -9.8, "r²SCAN-D4": -12.4, "LC-ωPBE-D3(BJ)": -6.6, "ωB97M-V in C-PCM": -29.2}, "energy_without_thermal_terms_by_ωB97M-V_kJ_per_mol": -98.2, "centre": "Si2", "centre's_charge": 0.52, "centre's_neighbours": [{"atoms": "Si2–Cl5", "group": "Cl, which leaves", "length_ang": 2.968, "bond_order": 0.14, "charge": -0.66, "hydrogen_bonds_accepted": 2}, {"atoms": "Si2–Si1", "group": "SiH₃", "length_ang": 2.348, "bond_order": 0.97, "charge": 0.38}, {"atoms": "Si2–Si3", "group": "SiH₃", "length_ang": 2.348, "bond_order": 0.97, "charge": 0.39}, {"atoms": "Si2–Si4", "group": "SiH₃", "length_ang": 2.348, "bond_order": 0.97, "charge": 0.39}, {"atoms": "Si2–F6", "group": "F", "length_ang": 1.683, "bond_order": 0.53, "charge": -0.62, "hydrogen_bonds_accepted": 0}]}], "barrier": {"at_25_C_kJ_per_mol": {"ωB97M-V": 44.6, "PBE0-D3(BJ)": 48.7, "r²SCAN-D4": 43.6, "LC-ωPBE-D3(BJ)": 50.1}, "range_over_the_methods_kJ_per_mol": 6.5, "that_range_as_percent_of_ωB97M-V's_barrier": 15, "by_ωB97M-V_it_runs": "from the separate reactants to held point 1", "its_parts_by_ωB97M-V_kJ_per_mol": {"energy_in_a_vacuum": -79.1, "the_continuum": 47.3, "zero_point_energy": 12.5, "thermal_enthalpy": -4.6, "minus_T_times_entropy": 68.4}, "the_same_rise_by_the_structures'_B3LYP-D4_kJ_per_mol": 54.9}, "rates": [{"celsius": 25, "barrier_by_ωB97M-V_kJ_per_mol": 44.6, "log10_of_the_rate_per_second_with_1_mol_per_L_of_etchant": {"ωB97M-V": 5.0, "PBE0-D3(BJ)": 4.3, "r²SCAN-D4": 5.2, "LC-ωPBE-D3(BJ)": 4.0, "ωB97M-V in C-PCM": 4.7}, "log10_of_the_dilute_rate_constant_from_the_separate_reactants_by_ωB97M-V_L_per_mol_s": 5.0}, {"celsius": 80, "barrier_by_ωB97M-V_kJ_per_mol": 56.6, "log10_of_the_rate_per_second_with_1_mol_per_L_of_etchant": {"ωB97M-V": 4.5, "PBE0-D3(BJ)": 3.9, "r²SCAN-D4": 4.7, "LC-ωPBE-D3(BJ)": 3.7, "ωB97M-V in C-PCM": 4.3}}], "other_minima": [{"point": "intermediate 2", "what": "an adduct", "molecules": "Si₄H₁₁OCl + F⁻ + 3 H₂O", "free_energy_at_25_C_kJ_per_mol": {"ωB97M-V": 21.2, "PBE0-D3(BJ)": 24.5, "r²SCAN-D4": 19.6, "LC-ωPBE-D3(BJ)": 27.5, "ωB97M-V in C-PCM": 9.2}, "energy_without_thermal_terms_by_ωB97M-V_kJ_per_mol": -60.0, "centre": "Si2", "centre's_charge": 0.37, "centre's_neighbours": [{"atoms": "Si2–Cl5", "group": "Cl, which leaves", "length_ang": 2.709, "bond_order": 0.25, "charge": -0.7, "hydrogen_bonds_accepted": 0}, {"atoms": "Si2–Si1", "group": "SiH₃", "length_ang": 2.34, "bond_order": 0.97, "charge": 0.39, "angle_from_the_leaving_atom": 80}, {"atoms": "Si2–Si3", "group": "SiH₃", "length_ang": 2.336, "bond_order": 0.98, "charge": 0.41, "angle_from_the_leaving_atom": 80}, {"atoms": "Si2–Si4", "group": "SiH₃", "length_ang": 2.337, "bond_order": 0.98, "charge": 0.42, "angle_from_the_leaving_atom": 80}, {"atoms": "Si2–O9", "group": "OH₂", "length_ang": 1.823, "bond_order": 0.5, "charge": -0.75, "hydrogen_bonds_accepted": 0, "angle_from_the_leaving_atom": 178}]}], "ways_into_side_wells": [{"from": "the reactants' complex", "to": "intermediate 2", "point": "held point 3", "what": "No lower saddle was found for this part, in which Si2–O9 forms. In its place this is the structure relaxed with Si2–O9 held apart, from which DFT falls to the bonded side when it's let go.", "force_left_on_that_bond_eV_per_ang": 0.04, "free_energy_at_25_C_kJ_per_mol": {"ωB97M-V": 46.0, "PBE0-D3(BJ)": 54.0, "r²SCAN-D4": 46.6, "LC-ωPBE-D3(BJ)": 53.7, "ωB97M-V in C-PCM": 45.0}, "energy_without_thermal_terms_by_ωB97M-V_kJ_per_mol": -33.5, "centre": "Si2", "centre's_charge": 0.23, "centre's_neighbours": [{"atoms": "Si2–Cl5", "group": "Cl, which leaves", "length_ang": 2.152, "bond_order": 0.79, "charge": -0.4, "hydrogen_bonds_accepted": 0}, {"atoms": "Si2–Si1", "group": "SiH₃", "length_ang": 2.344, "bond_order": 0.97, "charge": 0.43, "angle_from_the_leaving_atom": 103}, {"atoms": "Si2–Si3", "group": "SiH₃", "length_ang": 2.344, "bond_order": 0.97, "charge": 0.43, "angle_from_the_leaving_atom": 102}, {"atoms": "Si2–Si4", "group": "SiH₃", "length_ang": 2.356, "bond_order": 0.97, "charge": 0.42, "angle_from_the_leaving_atom": 105}, {"atoms": "Si2–O9", "group": "OH₂", "length_ang": 3.369, "bond_order": 0, "charge": -0.85, "hydrogen_bonds_accepted": 0, "angle_from_the_leaving_atom": 168}]}], "net_reaction": {"about": "That bond's reaction with the neutral reagent, between separate molecules in the continuum with no explicit water, each at 1 mol/L but for water, which is pure. Against eight measured equilibria, ωB97M-V's net reactions are 28 kJ/mol (109%) too favourable for the four in which HF replaces a borate's OH, and 6 (47%) off on average for the rest. Against the NBS tables (Wagman et al., J. Phys. Chem. Ref. Data 11, Suppl. 2, 1982), ωB97M-V in SMD hydrates a lone HF 14 kJ/mol (43%) too weakly, and a water 4 kJ/mol (16%) too strongly, which by itself makes the side with HF too high.", "smiles": "F + [SiH3][Si]([SiH3])([SiH3])Cl >> Cl + F[Si]([SiH3])([SiH3])[SiH3]", "free_energy_at_25_C_kJ_per_mol": {"ωB97M-V": -9.4, "PBE0-D3(BJ)": -1.6, "r²SCAN-D4": -11.5, "LC-ωPBE-D3(BJ)": -6.6, "CCSD(T)": -6.7, "ωB97M-V in C-PCM": -12.8}, "energy_without_thermal_terms_by_ωB97M-V_kJ_per_mol": -3.2}, "starts_in_the_search": 9719, "doubts": ["Some of these results are doubtful; see the notes after them."], "series": ["Si–Cl, with H or SiH₃ on the centre, in which what changes is the number of SiH₃ groups on the centre", "Si(SiH₃)₃–Cl with each etchant"], "structures_ang": {"the separate cluster": ["Si 0.657 1.879 1.065", "Si -0.379 0.236 -0.254", "Si 1.070 -0.647 -1.876", "Si -1.388 -1.443 1.040", "Cl -1.948 1.209 -1.313", "H -0.328 2.460 2.014", "H 1.196 2.957 0.197", "H 1.770 1.257 1.828", "H 1.616 0.451 -2.715", "H 2.188 -1.349 -1.195", "H 0.336 -1.608 -2.739", "H -2.103 -2.399 0.157", "H -0.334 -2.166 1.799", "H -2.352 -0.836 1.992"], "the reactants' complex": ["Si -1.762 1.606 -2.154", "Si -0.821 1.860 -0.019", "Si -1.468 0.247 1.555", "Si 1.432 2.508 0.014", "Cl -1.875 3.581 0.802", "F 1.935 -1.710 0.325", "O 2.132 -0.798 2.754", "O -1.262 -2.419 -1.506", "O 0.490 -0.216 -1.140", "O 0.419 -3.808 0.284", "H -2.523 0.333 -2.240", "H -0.705 1.602 -3.198", "H -2.697 2.728 -2.436", "H -2.951 0.135 1.513", "H -0.879 -1.091 1.329", "H -1.081 0.727 2.909", "H 2.234 1.580 0.850", "H 1.991 2.518 -1.363", "H 1.565 3.877 0.582", "H 2.057 -1.127 1.816", "H 2.132 0.167 2.673", "H -0.767 -3.001 -0.887", "H -0.742 -1.587 -1.475", "H 1.092 -0.779 -0.557", "H 1.008 -0.027 -1.937", "H 0.017 -3.889 1.161", "H 1.026 -3.015 0.347"], "held point 1": ["Si 2.767 2.135 0.156", "Si 2.172 -0.092 0.606", "Si 0.830 -0.257 2.520", "Si 1.464 -1.202 -1.333", "Cl 4.019 -1.036 1.143", "F -1.037 -0.637 0.211", "O -2.892 -1.297 1.920", "O -1.399 1.845 -0.402", "O -2.265 -1.653 -1.845", "O -2.436 0.973 -2.870", "H 3.768 2.183 -0.942", "H 1.565 2.908 -0.256", "H 3.350 2.765 1.369", "H -0.229 0.778 2.545", "H 0.255 -1.614 2.681", "H 1.730 -0.008 3.683", "H 0.550 -0.365 -2.144", "H 0.860 -2.520 -1.029", "H 2.692 -1.443 -2.144", "H -2.440 0.021 -2.626", "H -2.451 -1.727 2.667", "H -0.534 2.274 -0.462", "H -2.155 -1.049 1.299", "H -3.118 -1.975 -1.519", "H -1.793 -1.306 -1.035", "H -1.207 0.901 -0.129", "H -2.067 1.399 -2.064"], "intermediate 1": ["Si 1.059 0.165 3.900", "Si 0.681 0.377 1.601", "Si -1.515 0.006 0.884", "Si 1.891 2.050 0.502", "Cl -0.562 2.627 2.531", "F 1.467 -1.033 1.001", "O -0.925 -2.904 -2.339", "O -2.313 -0.645 -3.088", "O 1.297 -1.340 -1.781", "O -0.042 0.849 -2.739", "H 1.852 1.303 4.434", "H 1.832 -1.080 4.195", "H -0.215 0.072 4.659", "H -1.972 1.050 -0.069", "H -1.625 -1.308 0.182", "H -2.459 -0.039 2.031", "H 1.020 2.833 -0.415", "H 2.970 1.450 -0.341", "H 2.549 2.982 1.453", "H -1.294 -3.242 -1.509", "H -1.509 -2.145 -2.586", "H -1.556 -0.021 -2.951", "H -2.971 -0.389 -2.424", "H 0.551 -1.969 -1.932", "H 1.410 -1.310 -0.813", "H -0.125 1.533 -2.057", "H 0.504 0.130 -2.329"], "held point 2": ["Si 1.059 0.165 3.900", "Si 0.681 0.377 1.601", "Si -1.515 0.006 0.884", "Si 1.891 2.050 0.502", "Cl -0.562 2.627 2.531", "F 1.467 -1.033 1.001", "O -0.925 -2.904 -2.339", "O -2.313 -0.645 -3.088", "O 1.297 -1.340 -1.781", "O -0.042 0.849 -2.739", "H 1.852 1.303 4.434", "H 1.832 -1.080 4.195", "H -0.215 0.072 4.659", "H -1.972 1.050 -0.069", "H -1.625 -1.308 0.182", "H -2.459 -0.039 2.031", "H 1.020 2.833 -0.415", "H 2.970 1.450 -0.341", "H 2.549 2.982 1.453", "H -1.294 -3.242 -1.509", "H -1.509 -2.145 -2.586", "H -1.556 -0.021 -2.951", "H -2.971 -0.389 -2.424", "H 0.551 -1.969 -1.932", "H 1.410 -1.310 -0.813", "H -0.125 1.533 -2.057", "H 0.504 0.130 -2.329"], "the products' complex": ["Si 1.562 0.250 0.893", "Si 1.872 0.850 -1.356", "Si 1.368 -0.852 -2.893", "Si 1.050 2.973 -1.928", "Cl -1.075 0.563 -1.158", "F 3.540 1.021 -1.492", "O -2.355 1.776 1.519", "O -1.588 -2.410 -0.321", "O -1.237 -2.580 2.390", "O -1.858 -0.145 3.486", "H 2.893 0.205 1.569", "H 0.729 1.234 1.627", "H 0.958 -1.098 1.027", "H 0.755 -2.034 -2.233", "H 2.630 -1.317 -3.542", "H 0.465 -0.381 -3.974", "H 0.284 3.591 -0.817", "H 0.194 2.931 -3.142", "H 2.199 3.879 -2.230", "H -1.948 1.422 0.702", "H -2.181 1.087 2.200", "H -1.419 -1.478 -0.594", "H -0.917 -2.923 -0.799", "H -1.335 -2.531 1.406", "H -0.287 -2.711 2.535", "H -1.654 -1.031 3.092", "H -2.643 -0.291 4.035"], "intermediate 2": ["Si 1.467 -0.977 -1.054", "Si 0.525 -0.452 1.023", "Si 1.352 1.421 2.148", "Si -0.159 -2.265 2.328", "Cl 2.938 -1.398 1.813", "F -1.141 2.141 -0.849", "O -2.636 -1.289 -0.946", "O -2.325 0.721 -2.766", "O -1.107 0.204 0.545", "O 1.275 2.812 -1.744", "H 0.525 -0.644 -2.163", "H 2.722 -0.222 -1.299", "H 1.756 -2.432 -1.150", "H 0.356 2.533 2.128", "H 1.638 1.108 3.571", "H 2.590 1.927 1.501", "H -1.648 -2.381 2.330", "H 0.271 -2.103 3.741", "H 0.381 -3.544 1.801", "H -2.563 -0.667 -1.716", "H -2.181 -2.099 -1.224", "H -1.664 0.519 -3.445", "H -1.859 1.314 -2.124", "H -1.119 1.109 -0.055", "H -1.713 -0.442 0.050", "H 0.398 2.549 -1.373", "H 1.921 2.556 -1.070"], "held point 3": ["Si 1.340 -1.098 -1.185", "Si 1.381 -0.831 1.144", "Si 1.439 1.356 1.986", "Si -0.164 -2.244 2.225", "Cl 3.320 -1.583 1.698", "F -0.177 1.396 -0.654", "O -3.016 -1.241 -1.306", "O -1.773 0.841 -2.611", "O -1.845 0.116 0.927", "O 1.442 3.167 -1.632", "H -0.030 -1.253 -1.720", "H 2.074 -0.019 -1.889", "H 2.065 -2.375 -1.458", "H 0.101 1.960 2.174", "H 2.097 1.283 3.321", "H 2.277 2.225 1.121", "H -1.162 -2.794 1.274", "H -0.858 -1.556 3.342", "H 0.593 -3.391 2.800", "H -2.600 -0.526 -1.851", "H -2.501 -2.036 -1.510", "H -1.143 1.097 -1.876", "H -2.363 1.601 -2.717", "H -1.224 0.650 0.370", "H -2.296 -0.455 0.273", "H 0.840 2.480 -1.231", "H 2.183 3.231 -1.013"]}, "notes_on_the_results": {"doubts": ["The highest point of the climb is held point 1, and no saddle, so the barrier is only a rough one."]}, "run_times": ["search by a learned potential (OrbMol-v2) plus a model of solvation (27 atoms): 791 s on 32 vCPUs (AMD EPYC).", "convergence of saddles, with the descents to their ends, by B3LYP-D4 in C-PCM water, in PySCF, 4 runs (27 atoms): 626 to 736 s each on 8 vCPUs (AMD EPYC).", "relaxation of the lowest candidates by B3LYP-D4 in C-PCM water, in PySCF, 4 runs (27 atoms): 358 to 580 s each on 8 vCPUs (AMD EPYC, Intel Xeon).", "vibrations by B3LYP-D4 in C-PCM water, in PySCF, 7 runs (27 atoms): 445 to 757 s each on 32 vCPUs (AMD EPYC, Intel Xeon).", "def2-TZVPD single points in PySCF, in four functionals in SMD water, and in ωB97M-V also in C-PCM and a vacuum, 12 runs (2 to 27 atoms): 9 to 1,052 s each on 4 vCPUs (AMD EPYC).", "search by a learned potential (OrbMol-v2) plus a model of solvation, 5 runs (13 to 27 atoms): 19 to 628 s each on 16 vCPUs (AMD EPYC, Intel Xeon).", "relaxed scan of a bond by B3LYP-D4 in C-PCM water, in PySCF (27 atoms): 143 s on 8 vCPUs (AMD EPYC).", "relaxation of the lowest candidates by B3LYP-D4 in C-PCM water, in PySCF, 5 runs (2 to 14 atoms): 12 to 125 s each on 4 vCPUs (AMD EPYC).", "vibrations by B3LYP-D4 in C-PCM water, in PySCF, 2 runs (14 atoms): 146 to 177 s each on 16 vCPUs (AMD EPYC).", "vibrations by B3LYP-D4 in C-PCM water, in PySCF, 3 runs (2 to 13 atoms): 7 to 176 s each on 4 vCPUs (AMD EPYC).", "search by a learned potential (OrbMol-v2) plus a model of solvation, 2 runs (2 atoms): 9 to 11 s each on 4 vCPUs (AMD EPYC)."]}